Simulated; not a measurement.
{"formula": "Hg2P2Se6", "space_group": "C2/c", "property": "point defect", "of": {"defect": "interstitial H"}, "method": {"name": "HSE06 supercell at one k-point, with the atoms held where r²SCAN+rVV10 left them after a search in PBEsol, and corrected for its size", "program": "VASP 6.6.1, with our DFT code for the band gap and the permittivities, and pydefect 0.10.1 for the correction", "known_error": "Hydrogen's levels were 0.09 eV from measured ones on average in eight semiconductors."}, "notes": ["Charges from +1 to −1 were calculated, in a supercell of 60 atoms whose images lie 11.4 Å apart. There, at one mean-value k-point, away from Γ, VASP relaxed 13 defect structures with PBEsol, and then, with r²SCAN+rVV10, the best at each charge that the defect held. A relaxation stops, often at its first step in the second functional, once it is predicted to gain under 4 meV more in the first or 8 meV in the second, and that gain is counted. One that runs out of steps may have up to 50 meV left. The size correction (after Kumagai and Oba) uses a static permittivity taken as 7.7 to 17.9 by axis. In our DFT code's perturbation theory with r²SCAN a polar vibration is too near zero in frequency to fix the permittivity, and that vibration is taken as real and very soft.", "Only its likeliest places were calculated, so a lower one may have been missed. Only the nearest neighbours are listed, so longer bonds may be left out.", "The remaining notes are on the crystal's structure and ground state.", "The gap in r²SCAN+rVV10 is typically 20 to 30% too narrow, by our tests."], "values": {"host_band_gap_eV": 1.9, "stable_charges": [1, -1], "transition_levels": [{"charges": "+1/-1", "above_valence_band_eV": 1.4, "below_conduction_band_eV": 0.5}]}, "structure": {"cell": {"a": 6.572, "b": 11.445, "c": 13.691, "beta": 98.28}, "sites": [["Hg", "8f", 0.1765, 0.0918, 0.4393], ["P", "8f", 0.206, 0.2339, 0.9168], ["Se", "8f", 0.1188, 0.4186, 0.1227], ["Se", "8f", 0.1279, 0.1996, 0.6124], ["Se", "8f", 0.2142, 0.1096, 0.1583]], "relaxed_in": "r²SCAN+rVV10", "starting_structure": "a measured one from the Crystallography Open Database"}, "ground_state": {"method": "r²SCAN+rVV10", "program": "our DFT code", "energy_above_hull_meV_per_atom": 0, "magnetic_order": "none"}, "notes_on_the_results": {"notes": ["VASP then ran HSE06 on four of the defect's structures and on the perfect cell, with the atoms held. Those are the states that were stable in r²SCAN or might become so, and the hybrid hasn't tested any other charge. The valence-band top is the perfect cell's highest level, moved by r²SCAN's step from its k-point to the true top, and the gap of 1.9 eV is HSE06's by our DFT code. These values leave out spin–orbit coupling, which narrows the ground state's gap by 0.04 eV.", "As the Fermi level rises through the gap, the defect's charge goes from +1 to −1. (+1/−1) lies 1.40 eV above the valence-band top and 0.50 eV below the conduction-band bottom. It takes more than one electron at once (negative U), and there the charge 0 lies 0.44 eV higher.", "Counting from the valence-band top, the study from r²SCAN+rVV10's energies, in the same gap, has (+1/−1) at 1.28 eV.", "At a charge of +1, it has 1 Se at 1.51 Å. At a charge of −1, it has 1 P at 1.39 Å, and one P atom has moved 1.0 Å towards it."]}, "run_times": {"this_property": ["Our DFT code, r²SCAN single point (20 atoms, 24 k-points): 17 s on 4 vCPUs (AMD EPYC).", "Our DFT code, r²SCAN single point (20 atoms, 105 k-points): 13 s on 16 vCPUs (AMD EPYC).", "Our DFT code, r²SCAN single point with band energies, 3 runs (20 atoms): from 7 s (45 k-points, bands at 4 k-points) to 27 s (24 k-points, bands at 67 k-points) on 16 vCPUs, summing to 53 s.", "Our DFT code, r²SCAN single point with band energies, 2 runs (20 atoms, 24 k-points): 19 s (bands at 5 k-points) and 24 s (bands at 8 k-points) on 4 vCPUs (AMD EPYC).", "Our DFT code, HSE06 single point with band energies (20 atoms, 30 k-points, bands at 4 k-points): 3.0 min on 32 vCPUs (Intel Xeon).", "Our DFT code, r²SCAN DFPT Γ-point phonons, permittivity and Born charges with their ground state (20 atoms, 50 k-points, further k-points of its own for the field's response): 1.8 min on 16 vCPUs (AMD EPYC).", "pydefect, finite-size charge corrections, 31 runs: 1 to 5 s each on 4 vCPUs, summing to 93 s.", "Its runs, timed or not, include those on the perfect crystal, and the semilocal search for the defect's structures."]}}